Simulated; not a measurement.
{"material": "amorphous SiO₂/largely crystalline HfO₂ with an oxide layer of 75% Nb and 25% Ge", "family": "dipole layers between amorphous silica and largely crystalline hafnia", "design": {"dopant": "Ge", "codopant": "Nb", "share": 75}, "added_cations_1e14_per_cm2": {"Ge": 1.81, "Nb": 5.44}, "method": "Learned potentials made this structure. NEP89 quenched the two films, and PET-MAD relaxed them, and then, with every mass set to 25 u, melted the middle of the stack at 5000 K, held it at 3200 K for 4.5 ps, cooled it to 1400 K in 9 ps and then to 100 K, and relaxed it. r²SCAN at 500 eV (PAW, Γ point, dipole correction) then relaxed it for up to 12 steps, towards 0.12 eV/Å. Atoms tagged 0 stayed where the potentials put them, and those tagged 2 moved as one body. The undoped stacks' and crystalline oxides' values were calculated beforehand in the DFT code, with the same PAW files. A threshold shift is the vacuum step of a blank, which is the same stack with a layer of HfO₂, less this stack's.", "check_against_measurements": "This method missed its check: for six elements, differences between mean shifts were 0.32 V off, where 0.25 was allowed and predicting no change gives 0.44. That supports a large change's direction, and not its size. The other quantities are unchecked. No measured shift was compared for Ge. No measured shift was compared for Nb.", "limits": "There is no silicon channel, gate metal or fixed charge, and the layer was put at the interface by hand. The potentials have no explicit long-range electrostatics. PET-MAD's energies favour large dipoles more than r²SCAN's do, so it probably exaggerates differences between layers. The slab's free faces can set its gap. The melt's height is fixed by an assumed volume for each oxide, which the added thickness mostly repeats.", "note": "This is one small glass. Its step scatters from glass to glass by 0.6 to 1.2 V, depending on the layer, so only the mean of many is a prediction. A state's shares are as the DFT code divides it among the atoms, and another division would give other shares.", "zero_of_the_shifts": "The blank only adds HfO₂ to HfO₂, which should shift nothing, yet its vacuum step lies 0.26 ± 0.05 V from that of the stack with no layer, for an unknown cause. So the zero of these shifts is unsure by about that much, and those from the blank were mostly more negative than the measured ones. This layer's mean shift is negative from the blank and positive from the stack with no layer, so the calculation doesn't show which way it moves a threshold.", "threshold_shift_of_all_cells_V": {"mean": -0.16, "standard_error": 0.061, "cells": 126, "mean_from_the_stack_with_no_layer": 0.1}, "r2SCAN": {"vacuum_step_hafnia_less_silica_eV": -0.881, "slab_gap_eV": 3.025, "highest_filled_state_shares": {"Si": 0.0, "O": 0.96, "Hf": 0.04, "Nb": 0.0, "Ge": 0.0}, "lowest_empty_state_shares": {"Si": 0.02, "O": 0.32, "Hf": 0.01, "Nb": 0.65, "Ge": 0.0}, "threshold_shift_V": -0.898, "largest_force_left_eV_per_angstrom": 0.095, "dopants": {"Ge": {"effective_coordination_number": 3.98, "oxygen_bond_angstrom": 1.751, "share_of_its_oxygens_on_Si": 0.12, "share_of_its_oxygens_on_Hf": 0.75}, "Nb": {"effective_coordination_number": 4.34, "oxygen_bond_angstrom": 1.892, "share_of_its_oxygens_on_Si": 0.24, "share_of_its_oxygens_on_Hf": 0.6}}, "Si_O_Si_bridges": 44, "oxygens_on_one_Si": 8, "O_O_bonds": 0}, "structure_from_the_learned_potentials": {"cell_angstrom": [10.5, 10.5, 30.0], "elements": "Si O O Si O O O O O O O O O O Si O O O O Si O Si O Si O O O Si O O Si O Si Si O O O O O Si O O Si Si Si Si Si O O O O O O Si Si O O O Si Si Si Si O O O O O O Si Si O O O O O Hf O O Hf Hf O O O Hf Hf O Hf O Hf O O Hf O O O O O O O O O O Hf Hf O Hf O Hf Hf Hf O O Hf O O O O O O O O Hf O O O O O O Hf O O Hf O Hf Hf O Hf O Hf Hf Hf O O O O Nb Ge O O Ge O O Nb O O O Nb O O Nb O Nb O O O O O O O Nb O", "tags": "011000001100101101111111010100100110011011101011111001101100001100000110122221121212221222111222221221211121111121112211121121211222111122212122111111111111111111111111111", "positions_angstrom": [[5.218, 5.362, 8.195], [9.92, 4.3, 12.359], [8.197, 3.838, 9.467], [4.324, 3.213, 6.306], [1.137, 1.319, 6.122], [6.629, 0.207, 6.324], [0.399, 10.289, 8.276], [4.559, 6.758, 7.636], [3.497, 2.562, 9.93], [3.853, 4.75, 14.884], [2.836, 3.386, 5.664], [2.194, 7.564, 6.852], [1.002, 8.227, 10.087], [7.838, 1.337, 8.442], [1.963, 2.894, 9.592], [1.044, 6.295, 11.973], [4.456, 1.588, 6.435], [10.384, 10.291, 11.235], [4.324, 9.992, 11.038], [9.182, 0.722, 11.939], [5.281, 5.545, 9.784], [4.685, 2.829, 10.99], [3.538, 8.978, 16.424], [4.54, 5.815, 11.212], [0.028, 6.51, 5.703], [10.363, 1.63, 12.676], [10.154, 7.907, 7.857], [1.852, 7.543, 11.305], [5.563, 3.87, 5.43], [4.366, 4.037, 7.728], [0.326, 5.066, 11.23], [4.326, 9.26, 6.483], [7.028, 4.199, 6.132], [8.71, 5.343, 9.124], [7.71, 7.87, 11.628], [3.38, 8.829, 8.848], [7.637, 2.713, 6.34], [7.095, 8.583, 14.658], [5.419, 6.344, 12.451], [1.472, 2.885, 6.4], [10.142, 8.489, 13.67], [6.077, 8.588, 9.682], [4.735, 9.525, 9.557], [0.607, 7.782, 6.534], [1.222, 8.667, 13.976], [0.201, 0.11, 6.655], [1.009, 0.951, 11.67], [7.694, 6.606, 9.25], [1.124, 1.705, 10.26], [4.282, 4.256, 11.684], [3.288, 6.837, 10.917], [1.792, 2.91, 7.992], [9.182, 0.542, 6.343], [7.574, 8.036, 10.0], [7.581, 2.355, 9.709], [9.522, 5.233, 7.753], [6.047, 2.67, 10.122], [4.756, 1.771, 12.205], [10.381, 8.952, 9.089], [7.81, 1.194, 6.84], [5.103, 0.162, 6.876], [3.623, 8.076, 7.422], [1.409, 4.218, 10.37], [8.29, 1.635, 10.973], [5.194, 0.178, 8.484], [0.514, 9.245, 5.819], [6.644, 5.122, 7.427], [0.252, 3.848, 5.927], [9.777, 5.136, 6.166], [4.021, 0.336, 12.417], [6.087, 5.263, 15.977], [8.309, 4.967, 5.444], [0.316, 9.481, 20.951], [5.396, 8.494, 22.745], [5.397, 5.775, 22.561], [1.899, 7.029, 24.143], [1.898, 5.776, 22.561], [3.465, 6.462, 17.186], [10.395, 7.977, 18.378], [5.394, 1.774, 24.134], [10.32, 10.092, 18.615], [3.644, 0.481, 24.499], [5.562, 2.058, 19.233], [7.145, 9.611, 23.031], [0.146, 4.366, 23.049], [1.893, 3.249, 22.752], [1.722, 0.051, 19.784], [7.142, 2.921, 24.568], [8.892, 1.774, 24.137], [8.895, 3.252, 22.756], [8.533, 7.514, 19.164], [7.044, 8.813, 19.126], [7.508, 9.724, 20.832], [7.144, 8.175, 24.565], [1.889, 0.525, 22.548], [8.899, 5.78, 22.567], [8.892, 0.527, 22.548], [1.897, 8.496, 22.745], [4.553, 2.526, 16.729], [0.143, 2.92, 24.57], [5.394, 0.523, 22.547], [8.188, 2.222, 20.322], [3.645, 4.364, 23.041], [1.717, 3.334, 20.006], [1.366, 10.07, 14.818], [5.029, 5.67, 20.433], [3.647, 8.177, 24.564], [1.936, 7.614, 20.846], [4.36, 4.514, 17.011], [7.075, 3.357, 19.245], [5.579, 7.622, 19.795], [1.837, 0.797, 17.649], [5.396, 7.027, 24.144], [5.52, 4.786, 18.692], [3.546, 4.367, 20.944], [4.019, 10.341, 18.598], [7.142, 0.479, 24.504], [3.649, 5.732, 24.516], [9.491, 0.949, 16.197], [7.853, 0.132, 18.445], [8.545, 4.81, 18.766], [3.646, 9.612, 23.027], [7.09, 4.83, 20.847], [9.479, 4.089, 15.398], [7.146, 5.732, 24.521], [4.754, 7.35, 14.792], [8.896, 8.498, 22.753], [3.152, 9.272, 20.804], [9.101, 5.726, 20.482], [5.396, 3.248, 22.75], [0.154, 5.733, 24.524], [1.892, 1.774, 24.136], [8.545, 6.433, 13.864], [3.988, 8.318, 18.506], [5.455, 9.45, 15.472], [5.837, 8.7, 17.458], [0.147, 9.614, 23.029], [0.141, 0.479, 24.504], [8.898, 7.031, 24.149], [9.118, 0.539, 20.323], [7.145, 4.366, 23.046], [6.917, 4.224, 13.595], [3.643, 2.921, 24.565], [0.15, 8.177, 24.563], [8.812, 9.022, 9.614], [8.712, 4.663, 13.781], [3.246, 7.393, 15.709], [0.44, 1.627, 20.256], [7.938, 2.789, 17.43], [7.874, 1.086, 16.957], [3.03, 3.601, 18.389], [0.247, 6.837, 20.124], [9.738, 4.404, 17.315], [8.245, 10.321, 12.875], [0.076, 4.405, 20.896], [1.849, 8.473, 18.824], [8.304, 8.438, 13.314], [0.491, 3.491, 18.199], [0.001, 8.691, 16.527], [5.401, 5.465, 14.272], [10.381, 6.114, 17.361], [3.996, 1.73, 18.358], [9.79, 5.751, 10.236], [2.413, 0.703, 12.374], [2.012, 8.597, 12.545], [6.571, 0.531, 15.977], [1.767, 7.366, 14.823], [4.532, 10.155, 13.784], [2.916, 1.712, 20.064], [0.553, 10.472, 16.551], [3.347, 6.687, 19.873]]}, "structure_after_r2SCAN": {"cell_angstrom": [10.5, 10.5, 30.0], "elements": "Si O O Si O O O O O O O O O O Si O O O O Si O Si O Si O O O Si O O Si O Si Si O O O O O Si O O Si Si Si Si Si O O O O O O Si Si O O O Si Si Si Si O O O O O O Si Si O O O O O Hf O O Hf Hf O O O Hf Hf O Hf O Hf O O Hf O O O O O O O O O O Hf Hf O Hf O Hf Hf Hf O O Hf O O O O O O O O Hf O O O O O O Hf O O Hf O Hf Hf O Hf O Hf Hf Hf O O O O Nb Ge O O Ge O O Nb O O O Nb O O Nb O Nb O O O O O O O Nb O", "tags": "011000001100101101111111010100100110011011101011111001101100001100000110122221121212221222111222221221211121111121112211121121211222111122212122111111111111111111111111111", "positions_angstrom": [[5.218, 5.362, 8.195], [10.013, 4.15, 12.214], [8.154, 3.834, 9.457], [4.324, 3.213, 6.306], [1.137, 1.319, 6.122], [6.629, 0.207, 6.324], [0.399, 10.289, 8.276], [4.559, 6.758, 7.636], [3.472, 2.581, 9.966], [3.751, 4.537, 14.659], [2.836, 3.386, 5.664], [2.194, 7.564, 6.852], [1.007, 8.185, 10.036], [7.838, 1.337, 8.442], [1.957, 2.948, 9.585], [1.052, 6.27, 11.917], [4.456, 1.588, 6.435], [10.388, 10.292, 11.082], [4.32, 10.003, 11.0], [9.134, 0.6, 11.862], [5.313, 5.492, 9.775], [4.676, 2.808, 11.016], [3.424, 8.762, 16.227], [4.562, 5.807, 11.174], [0.028, 6.51, 5.703], [10.273, 1.47, 12.7], [10.154, 7.907, 7.857], [1.869, 7.499, 11.235], [5.563, 3.87, 5.43], [4.366, 4.037, 7.728], [0.331, 5.065, 11.146], [4.326, 9.26, 6.483], [7.028, 4.199, 6.132], [8.675, 5.335, 9.099], [7.685, 7.721, 11.516], [3.38, 8.829, 8.848], [7.637, 2.713, 6.34], [7.055, 8.377, 14.53], [5.48, 6.342, 12.367], [1.472, 2.885, 6.4], [10.128, 8.357, 13.438], [6.066, 8.578, 9.644], [4.736, 9.522, 9.538], [0.607, 7.782, 6.534], [1.181, 8.534, 13.842], [0.201, 0.11, 6.655], [0.949, 0.964, 11.642], [7.672, 6.61, 9.133], [1.035, 1.87, 10.324], [4.319, 4.256, 11.728], [3.304, 6.796, 10.847], [1.792, 2.91, 7.992], [9.182, 0.542, 6.343], [7.561, 8.013, 9.919], [7.561, 2.343, 9.71], [9.522, 5.233, 7.753], [6.025, 2.636, 10.137], [4.707, 1.752, 12.231], [10.381, 8.952, 9.089], [7.81, 1.194, 6.84], [5.103, 0.162, 6.876], [3.623, 8.076, 7.422], [1.451, 4.357, 10.213], [8.271, 1.609, 10.964], [5.194, 0.178, 8.484], [0.514, 9.245, 5.819], [6.644, 5.122, 7.427], [0.252, 3.848, 5.927], [9.777, 5.136, 6.166], [3.963, 0.308, 12.378], [6.005, 5.024, 15.737], [8.309, 4.967, 5.444], [0.144, 9.308, 20.682], [5.237, 8.318, 22.465], [5.238, 5.598, 22.28], [1.74, 6.853, 23.862], [1.739, 5.599, 22.28], [3.349, 6.23, 16.972], [10.265, 7.775, 18.092], [5.235, 1.598, 23.854], [10.207, 9.903, 18.339], [3.485, 0.304, 24.218], [5.42, 1.873, 19.012], [6.986, 9.435, 22.751], [-0.013, 4.19, 22.768], [1.734, 3.073, 22.472], [1.578, -0.133, 19.56], [6.983, 2.745, 24.288], [8.734, 1.598, 23.856], [8.736, 3.076, 22.475], [8.404, 7.331, 18.89], [6.909, 8.61, 18.887], [7.348, 9.538, 20.575], [6.986, 7.999, 24.284], [1.73, 0.349, 22.267], [8.74, 5.604, 22.287], [8.733, 0.351, 22.268], [1.738, 8.32, 22.464], [4.428, 2.295, 16.487], [-0.016, 2.744, 24.29], [5.235, 0.347, 22.266], [8.07, 2.044, 20.048], [3.486, 4.188, 22.761], [1.593, 3.141, 19.752], [1.312, 9.929, 14.678], [4.897, 5.468, 20.16], [3.488, 8.001, 24.283], [1.784, 7.397, 20.591], [4.217, 4.275, 16.759], [6.936, 3.169, 18.989], [5.457, 7.402, 19.552], [1.761, 0.606, 17.454], [5.237, 6.851, 23.863], [5.385, 4.58, 18.422], [3.392, 4.176, 20.663], [3.974, 10.127, 18.364], [6.983, 0.303, 24.223], [3.49, 5.556, 24.235], [9.383, 0.796, 15.972], [7.739, -0.069, 18.196], [8.397, 4.635, 18.5], [3.487, 9.436, 22.747], [6.944, 4.636, 20.58], [9.361, 3.846, 15.163], [6.988, 5.556, 24.241], [4.672, 7.131, 14.616], [8.738, 8.322, 22.473], [3.006, 9.072, 20.532], [8.961, 5.546, 20.21], [5.237, 3.072, 22.469], [-0.005, 5.557, 24.244], [1.733, 1.598, 23.855], [8.555, 6.243, 13.704], [3.851, 8.116, 18.289], [5.376, 9.218, 15.301], [5.726, 8.468, 17.227], [-0.012, 9.438, 22.749], [-0.018, 0.303, 24.224], [8.74, 6.854, 23.869], [8.972, 0.353, 20.059], [6.986, 4.19, 22.766], [6.889, 4.051, 13.316], [3.484, 2.745, 24.284], [-0.009, 8.001, 24.283], [8.792, 9.018, 9.58], [8.681, 4.47, 13.547], [3.163, 7.177, 15.508], [0.296, 1.443, 19.993], [7.781, 2.604, 17.178], [7.763, 0.901, 16.714], [2.891, 3.402, 18.123], [0.098, 6.662, 19.868], [9.596, 4.202, 17.07], [8.189, 10.133, 12.711], [-0.067, 4.229, 20.615], [1.709, 8.273, 18.574], [8.276, 8.249, 13.196], [0.344, 3.298, 17.957], [-0.156, 8.528, 16.258], [5.328, 5.224, 14.049], [10.245, 5.912, 17.1], [3.873, 1.506, 18.121], [9.713, 5.762, 10.247], [2.364, 0.685, 12.3], [2.054, 8.557, 12.457], [6.474, 0.332, 15.739], [1.677, 7.186, 14.636], [4.434, 10.046, 13.698], [2.785, 1.517, 19.816], [0.43, 10.313, 16.371], [3.211, 6.495, 19.643]]}, "run_times": ["melt and quench of 2 cells with the learned potential PET-MAD, 64 runs (171 atoms): 3,231 to 6,951 s each on 4 vCPUs (AMD EPYC).", "r²SCAN relaxation, 127 runs (171 atoms): 97 to 907 s each on 16 vCPUs (AMD EPYC, Intel Xeon).", "HSE06 single point, 4 runs (171 atoms): 388 to 1,281 s each on 16 vCPUs (AMD EPYC, Intel Xeon)."]}